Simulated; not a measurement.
{"material": "amorphous Ta₇₆Zr₂₄ oxide", "family": "optical oxide films and glasses", "design": {"base": "Ta", "second": "Zr", "second_percent": 24, "third": null, "third_percent": 0, "fourth": null, "fourth_percent": 0}, "nominal_atomic_percent": {"O": 70.41, "Ta": 22.49, "Zr": 7.1}, "method": "One cell of this glass, which learned potentials quenched from the melt and DFT then relaxed. One cell's values scatter about the glass's. Springs kept the hot anions from pairing. So fast a quench leaves more disorder than a real glass has, and the composition may really crystallise or unmix. VASP then calculated the cells in r²SCAN+rVV10 at one k-point, without spin. A cell counts as relaxed if no force is over 0.15 eV/Å. A learned potential proposes how the ions follow a strain or a field, and directions in which it slides are pinned. That can leave one cell's modulus a fifth too high. The moduli are Voigt's averages, an upper bound. Neighbours are counted within 1.32 times the cation's usual distance to its three nearest anions, and their means are over the cations. The mean bond length averages each kind of bond's median. The formation energy is from the elements' crystals and molecules, whose runs had their own cutoff and k-meshes, with no correction. The electrons' responses are plain r²SCAN's. The spectrum is of independent electrons on a finer mesh, with the empty bands raised by HSE06's shift. Tauc's line is fitted where α is 30,000 to 200,000 per cm, and no gap is given where it ends well below the cells' lowest transitions. The index is at 633 nm, from ε∞ in a finite field, with that spectrum's dispersion.", "check_against_measurements": {"summary": "Against measurements on dense films and bulk glasses of oxides and oxynitrides, this method's mean error, and its root-mean-square error in a change, were: density 1% low and 5% (45 cases); Young's modulus 18% low and 21% (29 cases); index 1% high and 3% (34 cases); dielectric constant κ 3% low and 37% (76 cases); Tauc gap 13% low and 23% (31 cases, and 1 with no value). Over amorphous materials of all sorts, they were 1% high and 2% for 50 bond lengths, and 1% high and 13% for 53 coordination numbers. No formation energy or thermal conductivity was compared.", "properties": {"density": {"bar": "met", "least_change_taken_as_resolved": "12%"}, "Young's modulus": {"bar": "missed, with an error in a change of 21% (23% among films), against a bar of 11% and 64% for predicting no change", "least_change_taken_as_resolved": "26%"}, "refractive index": {"bar": "missed, with an error in a change of 4.1% among films, against a bar of 3.5% and 19% for predicting no change", "least_change_taken_as_resolved": "7%"}, "dielectric constant κ": {"bar": "missed, with an error in a change of 37% (45% among films), against a bar of 15% and 90% for predicting no change", "least_change_taken_as_resolved": "57%"}, "Tauc gap": {"bar": "missed, with an error in a change of 23%, against a bar of 9% and 39% for predicting no change", "least_change_taken_as_resolved": "26%"}, "mean bond length": {"bar": "missed, with an error in a change of 2.7% among films, against a bar of 2% and 22% for predicting no change", "least_change_taken_as_resolved": "4%"}, "mean coordination number": {"bar": "missed, with an error in a change of 13% (15% among films), against a bar of 10% and 69% for predicting no change", "least_change_taken_as_resolved": "17%"}}}, "atoms_in_the_cell": {"O": 69, "Ta": 22, "Zr": 7}, "density_g_per_cm3": 6.865, "youngs_modulus_gpa": 77.127, "mean_coordination": 5.793, "mean_bond_length_angstrom": 2.008, "formation_energy_ev_per_atom": -3.143, "static_dielectric_constant": 18.019, "refractive_index": 2.075, "tauc_gap_ev": 4.73, "bulk_modulus_gpa": 76.017, "shear_modulus_gpa": 28.975, "electronic_dielectric_constant": 4.136, "hse06_gap_between_levels_at_gamma_ev": 4.841, "failures": [], "structure_from_the_learned_potential": {"cubic_cell_side_angstrom": 11.169, "positions_angstrom": {"O": [[0.421, 1.824, 4.705], [7.209, 0.978, 8.273], [1.927, 1.585, 9.483], [2.89, 0.149, 3.459], [6.868, 0.314, 4.16], [9.129, 2.924, 6.674], [6.663, 3.865, 2.519], [11.136, 1.509, 7.599], [10.236, 7.925, 9.315], [0.565, 3.895, 6.52], [4.13, 1.226, 0.369], [8.722, 10.946, 6.504], [7.79, 3.989, 8.903], [9.856, 5.193, 5.613], [1.357, 7.756, 10.662], [1.252, 6.29, 8.016], [1.104, 9.44, 8.568], [9.998, 5.614, 8.108], [2.922, 3.279, 7.639], [5.271, 1.385, 2.543], [6.579, 10.262, 1.734], [0.622, 4.055, 9.476], [6.358, 9.24, 7.822], [9.315, 2.047, 9.53], [8.789, 2.666, 4.162], [10.541, 0.29, 0.267], [3.959, 10.283, 8.776], [10.364, 8.573, 0.599], [7.368, 5.682, 6.416], [6.508, 7.78, 2.306], [3.949, 4.866, 5.229], [2.268, 11.101, 6.708], [4.889, 9.966, 3.867], [5.013, 8.114, 10.08], [8.623, 8.137, 6.871], [5.227, 6.55, 7.68], [3.356, 6.346, 9.672], [4.175, 8.931, 1.348], [6.119, 6.131, 0.238], [9.912, 3.407, 1.06], [4.79, 1.415, 8.939], [3.246, 1.722, 5.195], [0.021, 10.522, 5.729], [0.541, 5.692, 0.748], [3.024, 8.255, 7.352], [1.964, 9.494, 4.806], [5.759, 10.531, 10.672], [6.884, 1.948, 10.782], [8.883, 9.282, 4.185], [8.374, 5.709, 2.214], [9.823, 10.597, 8.968], [2.224, 10.232, 10.658], [6.462, 8.133, 5.2], [5.155, 0.185, 6.263], [10.86, 4.212, 3.406], [5.201, 4.225, 9.744], [0.013, 8.015, 6.271], [4.725, 5.695, 2.795], [10.695, 6.861, 2.723], [3.868, 7.739, 4.537], [7.724, 8.573, 11.102], [7.344, 6.767, 8.95], [1.317, 9.36, 2.066], [7.771, 1.363, 1.798], [9.465, 5.855, 10.921], [2.336, 7.07, 2.534], [5.689, 2.451, 4.739], [5.932, 3.246, 7.254], [1.545, 6.044, 5.059]], "Ta": [[5.86, 8.786, 0.551], [5.677, 10.954, 7.964], [3.26, 6.166, 4.012], [8.602, 4.641, 7.33], [1.596, 9.229, 6.751], [0.304, 6.03, 6.438], [8.684, 7.347, 10.125], [7.127, 2.254, 3.421], [5.981, 0.765, 0.822], [9.599, 9.435, 5.86], [9.356, 0.921, 8.017], [4.755, 0.658, 4.305], [1.672, 0.374, 4.986], [0.666, 7.695, 1.504], [10.423, 3.316, 5.006], [5.162, 6.156, 9.505], [10.154, 5.142, 1.85], [1.194, 2.884, 8.192], [3.293, 0.494, 10.027], [6.793, 7.516, 6.893], [6.259, 2.831, 9.05], [6.446, 5.782, 2.024]], "Zr": [[2.923, 8.431, 9.424], [4.279, 3.239, 6.164], [11.164, 9.818, 10.389], [9.252, 1.742, 0.297], [0.262, 6.045, 9.82], [6.898, 9.439, 3.661], [3.07, 9.127, 3.071]]}}, "structure_relaxed_by_dft": {"cubic_cell_side_angstrom": 11.145, "positions_angstrom": {"O": [[0.418, 1.829, 4.688], [7.202, 0.996, 8.271], [1.911, 1.562, 9.462], [2.901, 0.152, 3.438], [6.855, 0.307, 4.152], [9.111, 2.904, 6.682], [6.642, 3.836, 2.479], [11.13, 1.498, 7.549], [10.216, 7.899, 9.273], [0.562, 3.901, 6.521], [4.114, 1.241, 0.382], [8.667, 10.928, 6.473], [7.804, 3.994, 8.946], [9.816, 5.183, 5.613], [1.347, 7.746, 10.644], [1.251, 6.311, 8.009], [1.103, 9.418, 8.532], [9.987, 5.59, 8.107], [2.93, 3.249, 7.621], [5.262, 1.39, 2.55], [6.515, 10.241, 1.73], [0.635, 4.034, 9.47], [6.354, 9.215, 7.807], [9.326, 2.028, 9.504], [8.767, 2.67, 4.164], [10.499, 0.258, 0.253], [3.945, 10.265, 8.735], [10.296, 8.504, 0.566], [7.35, 5.669, 6.398], [6.504, 7.77, 2.291], [3.938, 4.86, 5.232], [2.273, 11.079, 6.692], [4.879, 9.928, 3.874], [4.995, 8.105, 10.035], [8.615, 8.112, 6.867], [5.211, 6.532, 7.655], [3.339, 6.33, 9.659], [4.148, 8.889, 1.336], [6.112, 6.164, 0.236], [9.877, 3.392, 1.072], [4.788, 1.428, 8.92], [3.241, 1.724, 5.178], [0.016, 10.518, 5.727], [0.549, 5.668, 0.75], [3.038, 8.233, 7.317], [1.932, 9.487, 4.775], [5.714, 10.521, 10.626], [6.895, 1.954, 10.774], [8.879, 9.265, 4.162], [8.35, 5.694, 2.239], [9.821, 10.566, 8.912], [2.228, 10.192, 10.628], [6.451, 8.114, 5.186], [5.151, 0.205, 6.255], [10.84, 4.21, 3.402], [5.203, 4.218, 9.755], [0.01, 8.003, 6.249], [4.715, 5.686, 2.791], [10.667, 6.85, 2.725], [3.846, 7.725, 4.537], [7.693, 8.614, 11.048], [7.332, 6.757, 8.948], [1.296, 9.356, 2.046], [7.756, 1.325, 1.805], [9.441, 5.834, 10.923], [2.317, 7.049, 2.524], [5.686, 2.448, 4.741], [5.971, 3.282, 7.246], [1.528, 6.034, 5.047]], "Ta": [[5.842, 8.76, 0.542], [5.671, 10.931, 7.96], [3.236, 6.146, 4.006], [8.572, 4.626, 7.336], [1.598, 9.205, 6.723], [0.289, 6.018, 6.434], [8.684, 7.35, 10.136], [7.113, 2.237, 3.416], [5.955, 0.77, 0.819], [9.576, 9.418, 5.85], [9.337, 0.928, 7.97], [4.738, 0.649, 4.3], [1.67, 0.382, 4.97], [0.658, 7.684, 1.495], [10.399, 3.314, 4.999], [5.156, 6.144, 9.488], [10.129, 5.135, 1.841], [1.198, 2.866, 8.17], [3.296, 0.49, 10.009], [6.779, 7.496, 6.887], [6.272, 2.834, 9.043], [6.431, 5.76, 2.024]], "Zr": [[2.921, 8.405, 9.384], [4.304, 3.236, 6.16], [11.141, 9.791, 10.35], [9.218, 1.729, 0.3], [0.272, 6.009, 9.802], [6.893, 9.408, 3.653], [3.065, 9.104, 3.06]]}}, "run_times": ["melt and quench on the learned potential PET-MAD-S 1.6 (with VASP's single points, to correct its pressure), 6 runs (98 atoms): 6,289 to 7,630 s each on 4 vCPUs (AMD EPYC, Intel Xeon).", "r²SCAN+rVV10 relaxation in VASP, 6 runs (98 atoms): 571 to 1,982 s each on 16 vCPUs (AMD EPYC).", "r²SCAN response to a field in VASP, 4 runs (98 atoms): 2,167 to 2,618 s each on 16 vCPUs (AMD EPYC).", "r²SCAN+rVV10 force constants in VASP, 4 runs (98 atoms): 397 to 826 s each on 16 vCPUs (AMD EPYC, Intel Xeon).", "r²SCAN+rVV10 elastic constants in VASP, 6 runs (98 atoms): 988 to 1,693 s each on 16 vCPUs (AMD EPYC, Intel Xeon).", "HSE06 levels in VASP, 4 runs (98 atoms): 252 to 297 s each on 16 vCPUs (AMD EPYC).", "r²SCAN optical spectrum in VASP, 4 runs (98 atoms): 672 to 1,250 s each on 16 vCPUs (AMD EPYC, Intel Xeon).", "r²SCAN response to a field in VASP (again, by damped steps, as the Born charges had missed their sum rule) (98 atoms): 3,393 s on 16 vCPUs (AMD EPYC)."]}